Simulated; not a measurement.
{"reaction": "IrF6 → IrF5 + F", "what": "Loss of F from iridium hexafluoride as a radical, in the gas", "about": "Each species is calculated as one uncharged molecule in vacuum, in its lowest form found, whatever its form in a real solid, liquid or vapour. Molecules are chosen to fill series, and some have never been made.", "series": ["Loss of F from MF6 as a radical, in the gas", "Loss of F from IrFₙ as a radical, in the gas"], "method": {"program": "The DFT code, in Gaussian basis sets, with all electrons and scalar relativity (X2C).", "structures": "Shapes, conformers and spins were searched with the learned potential OrbMol-v2. The lowest few of each spin were then relaxed in PBE0-D3(BJ), which also gave the harmonic vibrations. That used x2c-TZVPPall on C and H, and the energies' basis on other atoms.", "energies": "Single points on those structures, each with a search for lower electronic states, in x2c-TZVPPall (quadruple zeta from K on) with added diffuse functions, and with no counterpoise correction. Open shells are unrestricted, and so is a singlet where that lowers it. Each species has the spin that is lowest in ωB97M-V, which is the main method. ωB97M(2) is a double hybrid. Its second-order term can fail badly for a partly filled d shell, above all in the first row.", "CCSD(T)": "On restricted Hartree–Fock orbitals, in x2c-TZVPPall, plus MP2's change on going to x2c-QZVPPall with added diffuse functions. Hf to Hg instead have cc-pwCVTZ-PP and cc-pwCVQZ-PP, with core potentials. The valence is correlated, with any shells just under it, and the rest is frozen. It isn't extrapolated to a complete basis.", "thermal_terms": "An ideal gas at 1 bar, of rigid rotors with PBE0-D3(BJ)'s unscaled harmonic vibrations. The entropy of modes under about 100 cm⁻¹ is damped by Grimme's formula. Only one conformer counts, so entropies and free energies of floppy molecules are rough. All the methods share these terms, and the spin–orbit shift.", "charges_and_bond_orders": "Intrinsic charges and spin populations come from the DFT code's own form of intrinsic atomic orbitals, and bond orders are Wiberg–Mayer indices in similar orbitals.", "spin_orbit_coupling": "Its shift is that of self-consistent two-component PBE0, in a triple-zeta basis with spin–orbit core potentials on heavy atoms. A light degenerate radical has its first-order lowering instead, and a free F, Cl or Br atom has its hydride's shift plus that lowering (an atom's from the DFT code's built-in PBE atom)."}, "check_against_measurements": "This reaction counts as unchecked, as the check had too few cases like it. On 30 measured transition metals' bond enthalpies (nearly all to F, Cl or methyl, and none of them to Zr or Hf), ωB97M-V is off by a mean of 18 kJ/mol (4.8%), and passes the marks that were set beforehand.", "check_of_the_search": "Of 139 random reactions that were searched again, with 2.5 times the effort and other random starts, 0 of 263 species and 2 of 32 saddles came out over 4 kJ/mol lower. The largest fall in a barrier was 41 kJ/mol (13%). The reaction enthalpies moved by a mean of 0.1 kJ/mol (0.04%). That leaves out 1 whose repeat hadn't ended.", "products_less_reactants": {"enthalpy_at_298_K_kJ_per_mol": {"ωB97M-V": 284.7, "PBE0-D3(BJ)": 306.8, "r²SCAN-D4": 362.8, "ωB97M(2)": 296.6, "CCSD(T)": 293.0}, "agreement": "The 5 values agree on its sign. They span 78 kJ/mol, or 27% of ωB97M-V's.", "its_parts_kJ_per_mol": {"ωB97M-V electronic energy": 316.8, "spin–orbit shift": -27.4, "PBE0-D3(BJ) zero-point energy": -10.2, "heating to 298 K": 5.6}, "PBE0-D3(BJ)_entropy_at_298_K_J_per_mol_K": 175, "ωB97M-V_Gibbs_energy_at_1_bar_kJ_per_mol": {"298 K": 233, "500 K": 198, "700 K": 164}, "D3(BJ)_dispersion's_part_of_PBE0's_value_kJ_per_mol": 2.5}, "the_broken_bond_in_PBE0-D3(BJ)": {"ligand": "F", "distances_Å": {"Ir–F": 1.831}, "bond_order": 0.69, "relaxed_force_constant_N_per_m": 518, "ligand's_intrinsic_charge_e": -0.42, "ligand's_Bader_charge_e": -0.48, "electronic_energy_to_part_the_unrelaxed_fragments_kJ_per_mol": 361, "their_relaxation_afterwards_kJ_per_mol": {"the rest": -21, "the ligand": 0}}, "ceilings_on_the_rate": {"method": "A rough ceiling, as no path was searched: the equilibrium constant, times the rate at which the two products would rejoin if every collision of hard spheres 5 Å across did so, and at most kT/h. A barrier to rejoining, a change of spin or the need to line up makes the real rate lower, perhaps by powers of ten. It's the forward rate alone, in the high-pressure limit, so a small molecule at a reactor's pressure can be far slower, and a surface far faster. The rates aren't checked against measurements, and an error of 10 kJ/mol changes one 8-fold at 300 °C. The methods share their entropies, whose error can be tenfold too, and isn't in the spread.", "200 °C": {"log10_of_the_rate_per_s": {"ωB97M-V": -12.4, "PBE0-D3(BJ)": -14.9, "r²SCAN-D4": -21.1, "ωB97M(2)": -13.7, "CCSD(T)": -13.3}, "spread_across_methods_in_powers_of_ten": 8.6, "in_ωB97M-V": {"set_by": "the products' parting", "ΔH_kJ_per_mol": 286, "log10_of_the_prefactor_of_exp(−ΔH/RT)_per_s": 19.1}}, "300 °C": {"log10_of_the_rate_per_s": {"ωB97M-V": -7.0, "PBE0-D3(BJ)": -9.0, "r²SCAN-D4": -14.1, "ωB97M(2)": -8.1, "CCSD(T)": -7.8}, "spread_across_methods_in_powers_of_ten": 7.1, "in_ωB97M-V": {"set_by": "the products' parting", "ΔH_kJ_per_mol": 286, "log10_of_the_prefactor_of_exp(−ΔH/RT)_per_s": 19.0}}, "400 °C": {"log10_of_the_rate_per_s": {"ωB97M-V": -3.2, "PBE0-D3(BJ)": -4.9, "r²SCAN-D4": -9.3, "ωB97M(2)": -4.1, "CCSD(T)": -3.9}, "spread_across_methods_in_powers_of_ten": 6.1, "in_ωB97M-V": {"set_by": "the products' parting", "ΔH_kJ_per_mol": 286, "log10_of_the_prefactor_of_exp(−ΔH/RT)_per_s": 18.9}}}, "species": [{"species": "IrF6", "name": "iridium hexafluoride", "formula": "F6Ir", "spin": "quartet", "⟨S²⟩_in_ωB97M-V": 3.759, "spins_tried": ["doublet", "quartet"], "electronic_energies_of_other_low_spins_over_this_one_kJ_per_mol": {"broken-symmetry doublet (a mixture of spins, with ⟨S²⟩ = 1.75 in ωB97M-V)": {"ωB97M-V": 51.6, "PBE0-D3(BJ)": 49.5, "r²SCAN-D4": 44.0, "ωB97M(2)": 48.1}}, "starts_relaxed": {"by the learned potential": 34, "by DFT, until clearly higher": 10}, "in_PBE0-D3(BJ)": {"bonds_to_the_centre": [{"ligand": "F", "count": 6, "distances_Å": {"Ir–F": 1.831}, "bond_order": 0.69, "relaxed_force_constant_N_per_m": 518, "ligand's_intrinsic_charge_e": -0.42}], "angles_degrees": {"F–Ir–F": [90, 180]}, "centre's_charge_e": {"intrinsic": 2.49, "Bader": 2.88}, "centre's_intrinsic_spin_population": 1.83, "dipole_moment_D": 0.0, "highest_filled_level_eV": -11.24, "orbital_gap_eV": 4.1, "zero_point_energy_kJ_per_mol": 39.3, "entropy_at_298_K_J_per_mol_K": 355, "strongest_harmonic_infrared_bands_[cm⁻¹,km/mol]": [[284, 45], [734, 574]], "atoms_Å": "Ir 0.000 0.000 0.000; F -1.468 0.773 -0.775; F -0.456 -1.611 -0.741; F 0.456 1.611 0.742; F 1.468 -0.773 0.776; F 0.995 0.401 -1.484; F -0.994 -0.402 1.484"}}, {"species": "IrF5", "name": "iridium pentafluoride", "formula": "F5Ir", "spin": "triplet", "⟨S²⟩_in_ωB97M-V": 2.007, "spins_tried": ["singlet", "triplet", "quintet"], "electronic_energies_of_other_low_spins_over_this_one_kJ_per_mol": {"quintet": {"ωB97M-V": 28.1, "PBE0-D3(BJ)": 16.7, "r²SCAN-D4": 2.6, "ωB97M(2)": 34.9}, "broken-symmetry singlet (a mixture of spins, with ⟨S²⟩ = 1.00 in ωB97M-V)": {"ωB97M-V": 27.1, "PBE0-D3(BJ)": 26.5, "r²SCAN-D4": 23.0, "ωB97M(2)": 27.0}}, "starts_relaxed": {"by the learned potential": 54, "by DFT, until clearly higher": 16}, "in_PBE0-D3(BJ)": {"bonds_to_the_centre": [{"ligand": "F", "count": 3, "distances_Å": {"Ir–F": 1.818}, "bond_order": 0.86, "relaxed_force_constant_N_per_m": 552, "ligand's_intrinsic_charge_e": -0.34}, {"ligand": "F", "count": 2, "distances_Å": {"Ir–F": 1.877}, "bond_order": 0.61, "relaxed_force_constant_N_per_m": 464, "ligand's_intrinsic_charge_e": -0.51}], "angles_degrees": {"F–Ir–F": [90, 91, 98, 163, 177]}, "centre's_charge_e": {"intrinsic": 2.22, "Bader": 2.49}, "centre's_intrinsic_spin_population": 1.33, "dipole_moment_D": 1.26, "highest_filled_level_eV": -9.49, "orbital_gap_eV": 3.0, "zero_point_energy_kJ_per_mol": 29.1, "entropy_at_298_K_J_per_mol_K": 371, "strongest_harmonic_infrared_bands_[cm⁻¹,km/mol]": [[225, 13], [254, 12], [684, 208], [724, 208], [746, 16]], "atoms_Å": "Ir 0.000 0.000 0.000; F -1.125 -1.407 0.247; F -1.110 1.123 1.014; F 1.168 -1.052 -1.025; F -0.740 0.660 -1.533; F 1.068 -0.249 1.460"}}, {"species": "F", "name": "fluorine atom", "formula": "F", "smiles": "[F]", "spin": "doublet", "⟨S²⟩_in_ωB97M-V": 0.752}], "run_times": ["search over shapes, conformers and spins, with the learned potential OrbMol-v2, 2 runs (6 to 7 atoms): 37 to 46 s each on 4 vCPUs (AMD EPYC).", "PBE0-D3(BJ) relaxations and vibrations, in the DFT code, 3 runs (1 to 7 atoms): 4 to 4,718 s each on 4 vCPUs (AMD EPYC).", "single points in four functionals, with PBE0's charges and bond orders, in the DFT code, 6 runs (1 to 7 atoms): 3 to 273 s each on 4 vCPUs (AMD EPYC).", "PBE0 single points without and with spin–orbit coupling, in the DFT code, 3 runs (2 to 7 atoms): 3 to 44 s each on 4 vCPUs (AMD EPYC).", "CCSD(T) in a triple-zeta basis, and MP2 in a quadruple-zeta one, in the DFT code, 2 runs (6 to 7 atoms): 550 to 628 s each on 16 vCPUs (AMD EPYC).", "CCSD(T) in a triple-zeta basis, and MP2 in a quadruple-zeta one, in the DFT code (1 atoms): 4 s on 4 vCPUs (AMD EPYC).", "PBE0-D3(BJ) single points of the two unrelaxed fragments, in the DFT code (6 atoms): 19 s on 4 vCPUs (AMD EPYC)."]}